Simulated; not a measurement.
{"formula": "CrN", "space_group": "Immm", "property": "effective masses", "method": {"name": "r²SCAN without spin–orbit coupling or phonons, as the bare bands' conductivity masses, averaged over each edge's carriers at 300 K", "program": "The DFT code and BoltzTraP2 26.3.1", "known_error": "We have no test on magnets, whose masses depend strongly on the functional."}, "notes": ["A carrier's mass is the harmonic mean over directions.", "The distance to the next band is the least at one k-point, among the states within 0.1 eV of the edge.", "The moments are held in their order, which a real crystal may have lost at 300 K. Another order, even of nearly the same energy, can halve or double a heavy mass.", "The magnetic cell is 4 times as large as the crystal's primitive cell. That folds the bands, so the next band can be the same one, brought from another wavevector.", "The remaining notes are on the crystal's structure and ground state.", "r²SCAN can choose the wrong magnetic order, or give one to a crystal that really has none."], "caution": "Some of these results are doubtful; see the notes after them.", "values": {"electron_mass_mₑ": 0.22, "electron_masses_by_direction_mₑ": {"along c": 0.11, "along a": 0.39, "along b": 0.45}, "electron_density_of_states_mass_mₑ": 0.54, "effective_density_of_conduction_states_at_300_K_per_cm3": 1e+19, "distance_to_the_next_conduction_band_of_its_spin_eV": 0.0, "hole_mass_mₑ": 1.0, "hole_masses_by_direction_mₑ": {"along a": 0.81, "along b": 0.81, "along c": 2.5}, "hole_density_of_states_mass_mₑ": 2.9, "effective_density_of_valence_states_at_300_K_per_cm3": 1.2e+20, "distance_to_the_next_valence_band_of_its_spin_eV": 0.0}, "structure": {"cell": {"a": 2.881, "b": 2.978, "c": 4.138}, "sites": [["Cr", "2a", 0, 0, 0], ["N", "2c", 0.5, 0.5, 0]], "relaxed_in": "r²SCAN", "starting_structure": "a calculated one from the Materials Project"}, "ground_state": {"method": "r²SCAN", "program": "dft", "energy_above_hull_meV_per_atom": 0, "magnetic_order": "antiferromagnetic"}, "notes_on_the_results": {"notes": ["The gap of these bands, 0.28 eV, is well under HSE06's, 1.47, but HSE06 can overstate the gaps of such compounds, so either may be the nearer.", "The real crystal may be a metal, without these band edges.", "The remaining notes are on the crystal's structure and ground state.", "The crystal's structure is within 0.1 Å of space group Fm-3m.", "The crystal's relaxation began in space group Pmmn with 4 atoms in the primitive cell, and ended within 0.03 Å of the higher symmetry of space group Immm.", "In its magnetic order, a distortion shifts atoms by up to 0.08 Å, which is averaged out in the structure that is given.", "Calculated moments can open a gap as narrow as this crystal's in one that is really a metal, as r²SCAN's do in TaSe₂, though a real gap may also be wider."]}, "run_times": {"this_property": ["r²SCAN single point with band energies, 5 runs (8 atoms, 600 k-points, spin-polarised): from 6 s (bands at 320 k-points) to 9 s (bands at 291 k-points) on 16 vCPUs (AMD EPYC), summing to 36 s.", "r²SCAN single point with band energies (8 atoms, 600 k-points, bands at 1 k-point, spin-polarised): 9 s on 4 vCPUs (AMD EPYC).", "BoltzTraP2, band interpolation and Boltzmann transport (8 atoms, 10 bands, 635 irreducible k-points): 14 s on 4 vCPUs (AMD EPYC).", "Together these used 11 vCPU-minutes."]}}